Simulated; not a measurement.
{"step": "SiI* → I* + Si*", "face": "NiSi₂(111)", "about": "Part of a network of reactions for the thermal atomic layer deposition of NiSi2 on itself. The slab was cut from the crystal at rev-vdW-DF2's lattice (a = 5.437 Å), and is 10.9 Å thick, with its lowest 50% of atoms held and Si outermost. In rev-vdW-DF2 it had the lowest surface energy of 18 endings of 9 low-index faces that aren't polar, each in its smallest cell, at chemical potentials midway between those of the film's equilibria with its two neighbouring solids. In rev-vdW-DF2's tests of this slab with Cl, CO and an adatom, a finer k-mesh than the energies' moved an energy of adsorption by up to 0.02 eV (2.5%), a wider cell (where the site was the same) by 0.009 eV (1.1%), and more held layers by 0.01 eV (1.2%), where the percentages are of those energies' mean size.", "method": "Plane-wave PAW DFT in our DFT code. rev-vdW-DF2 made the structures and vibrations, from starts that learned potentials proposed, and r²SCAN+rVV10, optB88-vdW and RPBE are single points on those structures. optB88-vdW is close kin to rev-vdW-DF2, so their agreement shows little, and RPBE has no dispersion, so it binds large fragments too weakly. A star marks what is adsorbed. Each fragment is alone in its cell on a clean face, where a film that grows is crowded and rough. Energies are electronic, with no zero-point energy unless they say so. The slab is Ni36Si72, with its lowest 54 atoms held, in a cell of 1.15 nm² by 27.5 Å, with a dipole correction. Its k-mesh is 2×2 shifted for structures and 3×3 shifted for energies, which are extrapolated from a Gaussian smearing of 0.2 eV. Each energy had a search for lower electronic states. rev-vdW-DF2's also tested for a magnet, and the other methods have spin only where it found one. Wavenumbers are with the slab held still, so by the reduced mass the stretch of a bond to one of its atoms is too low, by up to about half where that atom is much the lighter. Reactants and products are each at their lowest found, and apart, from runs that aren't among those timed here. Atoms count as bonded within 1.22 times the sum of their covalent radii plus 0.1 Å, and hollows of different stacking aren't told apart.", "search": "The learned potential PET-MAD began 18 scans and 40 guesses with the bonds half made, and refined the lowest, which it also tried at 24 other places. Another learned potential climbed from 32 copies of the lowest tops. DFT tried 4 of the lowest paths, and a lower one may exist. Moves between sites and conformers are taken to be faster than the step. One calculator jumped between all these structures, which is the likely cause of any warning on its trajectory's energy.", "known_errors": ["Against 15 barriers of small molecules on Ru, Rh, Ir and NiAl, derived from measurements (three are those of functionals that match molecular beams, one of them RPBE), the mean absolute error was 0.41 eV (46% of the mean size) in rev-vdW-DF2, 0.50 (55%) in r²SCAN+rVV10, 0.35 (39%) in optB88-vdW and 0.16 (18%) in RPBE. On average rev-vdW-DF2 put the 7 from the gas 0.56 eV (77%) too low, the 5 splittings on the surface 0.29 eV (31%) too low and the 3 recombinations 0.28 eV (22%) too high. In rev-vdW-DF2, 29 differences between them of over 0.2 eV (0.87 on average) were 58% off, and 86% had the right sign. So rev-vdW-DF2 missed our pass mark (0.2 eV and 25%, with differences under 50% off and 85% right in sign). RPBE met it. Trends between faces are barely tested. No measured case had a halogen, a precursor or a large ligand, or was on Mo or a silicide.", "A random 162 steps were searched again on PET-MAD alone, about three times as hard and from another seed. In rev-vdW-DF2 its top was over 0.1 eV lower (about 14% of a typical barrier) in 24, and that much higher in 11. Only 10 of the lower ones were converged saddles that lead to the products, and those were at most 0.5 eV lower.", "As a test of the program alone, VASP made r²SCAN+rVV10 single points on the same structures for 1099 steps of smaller fragments without spin. Its barriers differed from our DFT code's by a mean 0.004 eV (0.6% of their mean size), and by at most 0.03."], "outcome": "The top is a saddle that was converged on DFT's forces, with a negative curvature along its mode. DFT relaxations from its two sides gave the structures before and after it. Those could stop at 0.05 eV/Å, so either may be a shelf and no true minimum. The saddle's mode hardly changes the reacting Si–I distance, so it's mainly another motion, such as a turn, a slide or an approach to the slab.", "top_above_the_reactants_eV": {"rev-vdW-DF2": 0.31, "r²SCAN+rVV10": 0.45, "optB88-vdW": 0.3, "RPBE": 0.38, "range": "0.15 eV, 42% of their mean size (0.15 eV without RPBE)"}, "reaction_energy_eV": {"rev-vdW-DF2": -0.41, "r²SCAN+rVV10": -0.44, "optB88-vdW": -0.46, "RPBE": -0.46, "range": "0.05 eV, 11% of their mean size (0.05 eV without RPBE)", "signs": "agree"}, "rates": {"about": "By transition-state theory, at kT/h over the highest in free energy of the top and the two sides, with no tunnelling, diffusion or count of equivalent paths. Where two fragments meet, a constant is per site, and is to be multiplied by both coverages. The adsorbate's atoms vibrate harmonically on a rigid slab, with imaginary modes and those under 50 cm⁻¹ raised to that, which understates the entropy of what is loosely bound.", "°C": [200, 300, 400], "forward": {"rev-vdW-DF2_zero_point_change_to_the_top_eV": -0.01, "rev-vdW-DF2_prefactor_over_the_top_at_300_°C_per_s": "2.1e+12", "log10_rate_constant_per_s": {"rev-vdW-DF2": [9.1, 9.6, 10.0], "r²SCAN+rVV10": [7.6, 8.5, 9.1], "optB88-vdW": [9.2, 9.8, 10.2], "RPBE": [8.4, 9.1, 9.6], "range": [1.6, 1.3, 1.1], "range_without_RPBE": [1.6, 1.3, 1.1]}}, "backward": {"rev-vdW-DF2_zero_point_change_to_the_top_eV": -0.01, "rev-vdW-DF2_prefactor_over_the_top_at_300_°C_per_s": "3.6e+12", "log10_rate_constant_per_s": {"rev-vdW-DF2": [5.0, 6.3, 7.3], "r²SCAN+rVV10": [3.2, 4.9, 6.0], "optB88-vdW": [4.6, 6.0, 7.0], "RPBE": [3.7, 5.2, 6.3], "range": [1.8, 1.4, 1.3], "range_without_RPBE": [1.8, 1.4, 1.3]}}}, "in_rev-vdW-DF2": {"apart": {"SiI*": "Si to 1 Ni and 2 Si; I to 1 Si", "I*": "I to 1 Si", "Si*": "Si to 1 Ni and 3 Si"}, "along_the_path": {"before": {"eV_against_the_top_on_the_structures_mesh": -0.33, "parting_Si1–I2_Å": 2.7, "bonded": "Si to 1 Ni and 2 Si; I to 1 Si"}, "top": {"eV_against_the_top_on_the_structures_mesh": 0.0, "parting_Si1–I2_Å": 2.69, "bonded": "Si to 1 Ni and 2 Si"}, "after": {"eV_against_the_top_on_the_structures_mesh": -0.67, "parting_Si1–I2_Å": 4.55, "bonded": "Si to 1 Ni and 3 Si; I to 1 Si"}}, "at_the_top": {"bonds_to_the_slab_Å": {"Si1–Si(s)": [2.39, 2.83], "Si1–Ni(s)": [2.46]}, "own_bonds_Å": {"Si1–I2": 2.69}, "bader_charge_e": -0.0, "bader_charges_e": {"Si1": 0.33, "I2": -0.33}, "work_function_eV": {"clean": 4.74, "with_it": 4.96}, "d_band_centre_of_the_bonded_atoms_when_clean_eV": -2.67, "largest_move_of_a_slab_atom_Å": 0.11, "wavenumbers_cm-1": "32i 38 65 140 200 272", "structure_Å": "Si1 0.00 0.00 1.64; I2 0.74 -2.38 2.65; Ni(s) 0.46 0.10 -0.78; Si(s) -1.55 -0.97 0.10; Si(s) 0.42 2.34 0.10"}}, "run_times": ["a search for a fragment's poses with the learned potential PET-MAD (110 atoms): 161 s on 16 vCPUs (AMD EPYC).", "a search for a step's saddles with the learned potential PET-MAD (110 atoms): 477 s on 16 vCPUs (AMD EPYC).", "rev-vdW-DF2 search for a saddle and its ends in our DFT code, with the learned potential PET-MAD choosing the steps, 2 runs (110 atoms): 535 to 2,442 s each on 16 vCPUs (Intel Xeon).", "rev-vdW-DF2 relaxation of a slab in our DFT code (108 atoms): 33 s on 16 vCPUs (AMD EPYC).", "rev-vdW-DF2 single point on a slab in our DFT code, with a search for lower electronic states, 3 runs (108 to 110 atoms): 26 to 596 s each on 16 vCPUs (AMD EPYC).", "r²SCAN+rVV10 single point on a slab in our DFT code, with a search for lower electronic states, 2 runs (108 to 110 atoms): 128 to 392 s each on 16 vCPUs (AMD EPYC, Intel Xeon).", "optB88-vdW single point on a slab in our DFT code, with a search for lower electronic states, 2 runs (108 to 110 atoms): 47 to 57 s each on 16 vCPUs (AMD EPYC).", "RPBE single point on a slab in our DFT code, with a search for lower electronic states, 2 runs (108 to 110 atoms): 41 to 45 s each on 16 vCPUs (AMD EPYC).", "searches for saddles and their ends with a learned potential, and not DFT (110 atoms): 22 s on one shared H100.", "rev-vdW-DF2 force constants of an adsorbate by finite differences in our DFT code (110 atoms): 363 s on 16 vCPUs (Intel Xeon)."]}